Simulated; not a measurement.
{"formula": "NiGaCr4S8", "space_group": "F-43m", "property": "dielectric response", "method": {"name": "r²SCAN finite displacements for the vibrations and the Born charges, by forces and Berry phases, and PBEsol+U (U = 2.8 eV on Cr and 6.2 eV on Ni) perturbation theory for the electronic permittivity, at 0 K, in its magnetic order and averaged over that order's domains", "program": "dft", "known_error": "In our tests on magnetic insulators, nearly all with a U, PBEsol's electronic permittivity on its own structures was typically 17% above the measured one (17 crystals, whose mean errors ran from 5 to 40%), and in CrN, where it stood in as it does here, both permittivities were about 35% above those of one measured film."}, "notes": ["The indices and the reflectance, at normal incidence, hold well below the gap and above the vibrations, and the polarisability is by Clausius and Mossotti's relation.", "Tensors have x along a and y in the plane of a and b, and a Born tensor is that of the atom at its site's listed position, with a row for each direction of the field. An element's sites are numbered in the structure's order.", "The listed frequencies are harmonic, at Γ and transverse, with each degenerate set given once. Stability away from Γ wasn't calculated.", "The static permittivity is for a cell that keeps its shape, so it leaves out any part from a piezoelectric strain.", "The remaining notes are on the crystal's structure and ground state.", "r²SCAN's large moments can open a gap in a chalcogenide or pnictide of Fe, Co or Ni that is really a metal, as FeSe is, though a real gap may also be over twice as wide.", "r²SCAN can choose the wrong magnetic order, or give one to a crystal that really has none."], "caution": "Some of these results are doubtful; see the notes after them.", "values": {"static_permittivity": 12.8, "electronic_permittivity": 10.7, "ionic_permittivity": 2.04, "refractive_index": 3.27, "principal_refractive_indices": [3.274, 3.274, 3.274], "birefringence": 0.0, "reflectance_below_the_gap": 0.283, "electronic_polarisability_Å3_per_formula_unit": 44.1, "static_permittivity_tensor": [[12.8, 0, 0], [0, 12.8, 0], [0, 0, 12.8]], "electronic_permittivity_tensor": [[10.7, 0, 0], [0, 10.7, 0], [0, 0, 10.7]], "born_charges_e": [{"site": "Ni", "mean": -0.19}, {"site": "Ga", "mean": 3.11}, {"site": "Cr", "mean": 2.03, "tensor": [[2.03, 0.5, 0.5], [0.5, 2.03, 0.5], [0.5, 0.5, 2.03]]}, {"site": "S1", "mean": -1.88, "tensor": [[-1.88, -0.25, -0.25], [-0.25, -1.88, -0.25], [-0.25, -0.25, -1.88]]}, {"site": "S2", "mean": -0.87, "tensor": [[-0.87, 0.37, 0.37], [0.37, -0.87, 0.37], [0.37, 0.37, -0.87]]}], "infrared_active_frequencies_cm-1": [133, 145, 247, 300, 329, 353, 394], "permittivity_that_each_adds": [0.07, 0.01, 0.01, 0.33, 0.98, 0.53, 0.11], "other_optical_frequencies_cm-1": [145, 204, 243, 258, 271, 312, 317, 382, 396], "highest_polar_longitudinal_frequency_cm-1": 397}, "structure": {"cell": {"a": 9.891}, "sites": [["Ni", "4a", 0, 0, 0], ["Ga", "4c", 0.25, 0.25, 0.25], ["Cr", "16e", 0.6306, 0.6306, 0.6306], ["S", "16e", 0.384, 0.384, 0.384], ["S", "16e", 0.87, 0.87, 0.87]], "relaxed_in": "r²SCAN", "starting_structure": "a guess, made by putting other elements into another crystal's structure, and relaxing or resizing it with learned potentials"}, "ground_state": {"method": "r²SCAN", "program": "dft", "energy_above_hull_meV_per_atom": 0, "magnetic_order": "antiferromagnetic"}, "notes_on_the_results": {"notes": ["Perturbation theory here doesn't take r²SCAN with spin, so the electronic permittivity is PBEsol+U's, on the same structure. HSE06 gave no electronic permittivity. The response to a field didn't converge with the k-points of our usual mesh, and no finer one was run. So PBEsol stood in for HSE06, with a U of 2.8 eV on Cr and 6.2 eV on Ni. In our tests PBEsol+U's value was 8 to 34% above HSE06's in seven magnets, and 81% in one with a narrow gap, so it doesn't compare well with another crystal's in HSE06.", "Of the 2.04 that the ions add to the mean permittivity, 0.98 comes from the vibration at 329 cm⁻¹ (kinetic energy 52% S and 48% Cr), 0.53 from that at 353 cm⁻¹ (86% S and 13% Ga) and 0.33 from that at 300 cm⁻¹ (88% S). The polar vibrations' mean frequency, weighted by what each adds and taken over inverse squares, is 332 cm⁻¹. That leaves out those under 300 cm⁻¹, which together add only 0.10.", "The lowest optical vibration's kinetic energy is 42% Ga, 29% Cr and 27% S, and the highest one's 93% S.", "With so narrow a gap the electronic permittivity can be far off.", "Whether it has a gap depends on its magnetic state, since it is a metal in at least one other that was tried.", "For comparison, the crystal was relaxed again and calculated wholly in PBEsol, with a U of 2.8 eV on Cr and 6.2 eV on Ni. Its volume there is 0.4% larger. Its gap on the k-mesh is then 0.96 eV. That gives a mean electronic permittivity of 10.54 and a static one of 12.2, with the lowest vibration at 127 cm⁻¹. That relaxation, and any run in PBEsol with phonons or Berry phases, count in this record's times, but not in its values.", "A separate calculation in HSE06, on the structure that is given, and free to go on to a finer k-mesh, gave a mean electronic permittivity of 8.90.", "The remaining notes are on the crystal's structure and ground state.", "In its magnetic order, a distortion strains the crystal by up to 2.0% and shifts atoms by up to 0.08 Å, which is averaged out in the structure that is given."]}, "run_times": {"this_property": ["r²SCAN finite-difference Γ-point phonons with their ground state (28 atoms, 96 k-points, spin-polarised): 17 min on 16 vCPUs (AMD EPYC).", "r²SCAN single point with Berry-phase polarisation, 17 runs (28 atoms, 144 k-points, spin-polarised): 33 s to 2.4 min each on 16 vCPUs, summing to 30 min.", "HSE06 single point (28 atoms, 3×3×3 k-mesh, spin-polarised): 73 s on 16 vCPUs (AMD EPYC).", "HSE06 DFPT permittivity and Born charges with their ground state (28 atoms, 3×3×3 k-mesh, spin-polarised): 2.2 h on 32 vCPUs (AMD EPYC).", "PBEsol+U single point, 2 runs (28 atoms, 36 k-points, spin-polarised): 21 to 26 s each on 4 vCPUs (AMD EPYC).", "PBEsol+U single point, 3 runs (28 atoms, spin-polarised): from 19 s (96 k-points) to 25 s (128 k-points) on 16 vCPUs (AMD EPYC), summing to 64 s.", "PBEsol+U search for the lowest filling of the orbitals (28 atoms, 8 k-points, spin-polarised, light settings): 86 s on 4 vCPUs (AMD EPYC).", "PBEsol+U single point with band energies, 4 runs (28 atoms, 96 k-points, spin-polarised): from 22 s (bands at 6 k-points) to 37 s (bands at 40 k-points) on 16 vCPUs (AMD EPYC), summing to 1.9 min.", "PBEsol+U DFPT permittivity and Born charges with their ground state (28 atoms, 64 k-points, 240-point k-mesh for the field's response in a reduced basis, spin-polarised): 16 min on 32 vCPUs (Intel Xeon).", "PBEsol+U relaxation (28 atoms, 36 k-points, spin-polarised, 6 steps): 21 s on 16 vCPUs (AMD EPYC).", "PBEsol+U DFPT Γ-point phonons, permittivity and Born charges with their ground state (28 atoms, 64 k-points, 240-point k-mesh for the field's response in a reduced basis, spin-polarised): 44 min on 32 vCPUs (Intel Xeon).", "Together these used 115 vCPU-hours."]}}